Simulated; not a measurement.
{"formula": "Na3Cr3GeSe8", "space_group": "R-3m", "property": "relaxed structure and formation energy", "method": {"name": "r²SCAN", "program": "dft", "known_error": "On compounds other than oxides and halides in our tests, it missed measured formation enthalpies by 0.06 eV per atom and volumes by 1.6% on average. Its competing phases and elements may have used any of our builds. Put on one zero, their energies agreed within 0.13 meV per atom in nine of ten, but about one magnetic run in fifty ended in another state."}, "notes": ["A learned potential took the relaxation's first steps, and DFT finished it. No distortion of lower symmetry was looked for, except any that an order of spins or orbitals brings, so the crystal may be unstable against one.", "The hull is built from a list of measured and predicted phases of these elements, in the same method. Most of those were relaxed by a learned potential and then loosely by DFT, which in a few left the potential's cell as it was.", "In our tests the cohesive energies of 22 transition metals missed by 0.4 eV per atom on average, and a compound carries its elements' errors in proportion.", "A label such as Se1 counts that element's sites, in the structure's order.", "Our list of phases has no other structure of this formula, so none was compared.", "Its gap is called direct or indirect in the zone of the magnetic cell, which is twice as large as the crystal's primitive cell and folds its bands.", "r²SCAN can choose the wrong magnetic order, or give one to a crystal that really has none."], "caution": "Some of these results are doubtful; see the notes after them.", "values": {"formation_energy_eV_per_atom": -0.931, "energy_above_hull_meV_per_atom": 16, "cohesive_energy_eV_per_atom": 3.45, "band_gap_eV": 0.39, "gap_is_direct": true, "least_direct_gap_eV": 0.39, "density_g_per_cm3": 4.68, "volume_Å3_per_atom": 21.96, "magnetic_order": "antiferromagnetic", "kind_of_order_is_decided_in_this_method": true, "net_moment_μB_per_formula_unit": 0.0, "dimensions_of_bonding": 3, "is_polar": false, "nearest_neighbours_Å": {"Cr–Se": 2.55, "Ge–Se": 2.57, "Na–Se": 2.97}, "neighbours": {"Na": "6 Se (2 at 2.97 and 4 at 2.98 Å) [NaSe₆ octahedron, angles 77 to 103°]", "Cr": "6 Se (4 at 2.55 and 2 at 2.56 Å) [CrSe₆ octahedron, angles 87 to 93°]", "Ge": "6 Se at 2.57 Å [GeSe₆ octahedron, angles 87 to 93°]", "Se1": "3 Cr at 2.56 Å and 3 Na at 2.97 Å", "Se2": "2 Cr at 2.55 Å, 1 Ge at 2.57 Å and 2 Na at 2.98 Å"}, "shortest_distances_of_other_pairs_Å": {"Na–Na": 3.71, "Cr–Cr": 3.71, "Cr–Ge": 3.71}, "lowest_mixture_of_other_formulas": [{"formula": "NaCrSe2", "space_group": "R-3m", "share_of_atoms": 0.8, "formation_energy_eV_per_atom": -1.105, "structure_is_from": "the Materials Project"}, {"formula": "GeSe2", "space_group": "P2_1/c", "share_of_atoms": 0.2, "formation_energy_eV_per_atom": -0.317, "structure_is_from": "the Materials Project"}], "energy_above_that_mixture_meV_per_atom": 16}, "structure": {"cell": {"a": 7.415, "c": 20.76}, "sites": [["Na", "9d", 0.5, 0, 0.5], ["Cr", "9e", 0.5, 0, 0], ["Ge", "3a", 0, 0, 0], ["Se", "6c", 0, 0, 0.2658], ["Se", "18h", 0.1651, 0.8349, 0.5993]], "relaxed_in": "r²SCAN", "before_relaxation": {"source": "a calculated one from the Alexandria database", "space_group": "R-3m", "cell": {"a": 7.459, "c": 20.909}, "sites": [["Na", "9d", 0.5, 0, 0.5], ["Cr", "9e", 0.5, 0, 0], ["Ge", "3a", 0, 0, 0], ["Se", "6c", 0, 0, 0.267], ["Se", "18h", 0.1631, 0.8369, 0.5998]]}}, "notes_on_the_results": {"notes": ["Through its 6 Se, Na shares edges with 4 Na, 4 Cr and 2 Ge, and corners with 6 Cr. Through its 6 Se, Cr shares edges with 4 Na, 4 Cr and 2 Ge, and corners with 6 Na. Through its 6 Se, Ge shares edges with 6 Na and 6 Cr.", "The formation energy is relative to bcc Na, antiferromagnetic bcc Cr, diamond Ge and trigonal Se.", "In its magnetic order, a distortion strains the crystal by up to 0.3% and shifts atoms by up to 0.02 Å, which is averaged out in the structure that is given.", "Without a U, the gap in r²SCAN of a compound with moments on an open d shell can be several times too narrow."]}, "run_times": {"relaxation_and_ground_state": ["The learned potential PET-OMat, first guess at the structure, which DFT may not use (15 atoms): 10 s on 4 vCPUs (Intel Xeon).", "r²SCAN single point, 2 runs (15 atoms): 22 s (3×3×3 k-mesh, spin-polarised) and 24 s (162 k-points, light settings) on 4 vCPUs (Intel Xeon).", "r²SCAN single point, 11 runs (spin-polarised): from 6 s (15 atoms, 200 k-points, light settings) to 1.8 min (30 atoms, 160 k-points) on 16 vCPUs, summing to 7.8 min.", "r²SCAN relaxation, 2 runs (spin-polarised, 5 steps): 23 s (15 atoms, 5×5×5 k-mesh) and 66 s (30 atoms, 36 k-points) on 16 vCPUs (Intel Xeon).", "r²SCAN single point with band energies, 2 runs (30 atoms, 160 k-points, spin-polarised): 50 s (bands at 5 k-points) and 2.7 min (bands at 91 k-points) on 16 vCPUs.", "Together these used 3.5 vCPU-hours."]}}